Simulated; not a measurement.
{"series": "Films of Li5Ni3N3 (space group P-62m) with diffuse faces", "what_changes": "the face and the current's direction", "about": "These values are gathered from the members' own records, and the series may have further members that aren't given here. A pair of members is compared in the methods that have both. The methods disagree on it if two put it in opposite orders, each by more than any stated margin, and it's otherwise too close to tell if one is within that margin. Signs are counted likewise. A percentage is null where the mean size is within the margin. Agreement between methods doesn't show that they're right.", "quantities": [{"quantity": "the resistivity at 10 nm and 295 K, in µΩ cm", "methods_and_checks": ["Plane-wave PAW DFT, on perfect crystals, each at its functional's own 0 K lattice. Each film or square line is a flawless single crystal at 295 K, with the bulk's bands, and with walls that are assumed to scatter every electron diffusely. Grain boundaries, liners, surface states and confinement are left out, so the narrowest widths only show that model's limit. It's solved in the relaxation-time approximation, in which each state takes the transport time of the nearest patch of the Fermi surface in the bulk's full Boltzmann solution for scattering by phonons. A mean is over 192 evenly spread orientations, as for long grains in series. This model passed its lab check on elemental metals' films. With diffuse faces the main method differed from 16 measured rises in resistivity of thin single-crystal films, of 6 elemental metals and nearly all from one laboratory, by 39% on average (12 too low), where our limit for passing is 50%, and gave about half of the one magnet's. It differed from 12 less certain values by a factor of 1.5 on average. An earlier study of this model missed a stricter limit on more films. Lines are unchecked. No compound has a firm check. The indices count a conventional cell whose a, b and c are 6.48, 6.48 and 3.44 Å."], "members": [{"member": "(0001), with the current along [11-20]", "r²SCAN": 419.0, "PBEsol": 365.0, "RPBE": 443.0}, {"member": "(0001), with the current at right angles to [11-20]", "r²SCAN": 419.0, "PBEsol": 365.0, "RPBE": 443.0}, {"member": "(10-10), with the current along [0001]", "r²SCAN": 1.27, "PBEsol": 1.45, "RPBE": 1.42}, {"member": "(10-10), with the current at right angles to [0001]", "r²SCAN": 73.9, "PBEsol": 76.1, "RPBE": 79.9}, {"member": "(11-20), with the current along [0001]", "r²SCAN": 1.3, "PBEsol": 1.48, "RPBE": 1.45}, {"member": "(11-20), with the current at right angles to [0001]", "r²SCAN": 93.0, "PBEsol": 94.1, "RPBE": 99.3}, {"member": "(10-11), with the current along [-12-10]", "r²SCAN": 357.0, "PBEsol": 311.0, "RPBE": 380.0}, {"member": "(10-11), with the current at right angles to [-12-10]", "r²SCAN": 252.0, "PBEsol": 218.0, "RPBE": 270.0}], "agreement": {"margin": 2.0, "all methods": {"on_each_member's_sign": {"agree": 6, "disagree": 0, "too_close_to_tell": 2}, "on_each_pair's_order": {"agree": 26, "disagree": 0, "too_close_to_tell": 2}}, "PBEsol against r²SCAN": {"on_each_member's_sign": {"agree": 6, "disagree": 0, "too_close_to_tell": 2}, "on_each_pair's_order": {"agree": 26, "disagree": 0, "too_close_to_tell": 2}, "mean_difference": -23.0, "mean_absolute_difference_as_percent_of_the_mean_size": 11.9, "mean_absolute_difference_in_changes_between_members_as_percent_of_their_mean_size": 14.0}, "RPBE against r²SCAN": {"on_each_member's_sign": {"agree": 6, "disagree": 0, "too_close_to_tell": 2}, "on_each_pair's_order": {"agree": 26, "disagree": 0, "too_close_to_tell": 2}, "mean_difference": 12.7, "mean_absolute_difference_as_percent_of_the_mean_size": 6.3, "mean_absolute_difference_in_changes_between_members_as_percent_of_their_mean_size": 5.8}}}]}